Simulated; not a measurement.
{"formula": "Tl3Ce3NpS8", "space_group": "R-3m", "property": "electric field gradients and quadrupole couplings", "method": {"name": "r²SCAN+rVV10", "program": "dft", "known_error": "In our tests on 74 crystals, none a known magnet or with a U, 83 quadrupole couplings lay typically 10% from the measured ones, but small ones can be far off, and in four salts with nearly degenerate d orbitals Fe's Mössbauer splittings were mostly 1.6 to 3 times too large."}, "notes": ["The gradients are for atoms at rest. Vzz is the tensor's principal value of largest size. A coupling is the size of eQVzz/h, for the isotope's tabulated quadrupole moment Q (Stone, IAEA, INDC(NDS)-0833, 2021). A site's number counts its element's sites in the structure's order.", "Spin–orbit coupling is left out, which can move the gradients at and beside Tl, Ce and Np. In our tests it moved some heavy elements' by next to nothing, and Bi's in Bi₂Se₃ by over half.", "We haven't compared a gradient at Tl with measurement, so the known error doesn't cover it.", "The remaining notes are on the crystal's structure and ground state.", "r²SCAN leaves the 4f electron of trivalent Ce at the Fermi level, which can make an insulator a metal. A partly filled 4f shell has several states in r²SCAN, and a calculation can end in one that is up to 0.1 eV per atom above the lowest.", "A partly filled 5f shell has several states in r²SCAN, and a calculation can end in one that is up to 0.1 eV per atom above the lowest, with another gap and another ranking of the magnetic orders.", "The ground state's moments on neptunium are the spins alone, without the orbital moments that spin–orbit coupling brings. The real moments on neptunium, and their order, may be quite different, or they may vanish.", "r²SCAN puts the filled 5f levels of neptunium too high and the empty ones too low, so the real gap may be much wider than r²SCAN's.", "r²SCAN+rVV10 can choose the wrong magnetic order, or give one to a crystal that really has none."], "values": {"sites": {"Tl": {"Vzz_1e21_V_per_m2": -6.34, "asymmetry": 0.02}, "Ce": {"Vzz_1e21_V_per_m2": null}, "Np": {"Vzz_1e21_V_per_m2": null}, "S1": {"Vzz_1e21_V_per_m2": 1.5, "asymmetry": 0.02, "Vzz_axis": "along c", "isotope": "33S", "quadrupole_coupling_size_MHz": 2.52, "highest_NQR_line_MHz": 1.26}, "S2": {"Vzz_1e21_V_per_m2": 1.26, "asymmetry": 0.43, "Vzz_axis": "at 79° to its shortest bond (to Np)", "isotope": "33S", "quadrupole_coupling_size_MHz": 2.12, "highest_NQR_line_MHz": 1.09}}}, "structure": {"cell": {"a": 8.318, "c": 22.163}, "sites": [["Tl", "9d", 0.5, 0, 0.5], ["Ce", "9e", 0.5, 0, 0], ["Np", "3a", 0, 0, 0], ["S", "6c", 0, 0, 0.2648], ["S", "18h", 0.1588, 0.8412, 0.0661]], "relaxed_in": "r²SCAN+rVV10", "starting_structure": "a calculated one from the Alexandria database"}, "ground_state": {"method": "r²SCAN+rVV10", "program": "dft", "energy_above_hull_meV_per_atom": 43, "magnetic_order": "ferrimagnetic"}, "notes_on_the_results": {"notes": ["In 10²¹ V/m², Vzz comes out as +6.59 (asymmetry 0.11) at Ce and +14.7 (asymmetry 0.07) at Np. That isn't given as a value, since the f shell may be partly filled, and this calculation can't be relied on for which of its orbitals are filled.", "The gradients are those of the magnetic state, whose order, uneven filling of the orbitals or slight distortion can give a site a gradient or an asymmetry that the structure's symmetry forbids. Where it makes a site's atoms differ, the largest is given. Vzz runs from +6.34 to +6.59 at Ce. An NQR line leaves out the hyperfine field of that order, which would split it.", "The remaining notes are on the crystal's structure and ground state.", "Against the structure on which the magnetic orders were first compared, the lowest one's relaxation shifts atoms by up to 0.09 Å."]}, "run_times": {"this_property": ["r²SCAN+rVV10 single point with electric field gradients, with its SCF unconverged (15 atoms, 448 k-points, spin-polarised): 5.0 min on 16 vCPUs (AMD EPYC).", "r²SCAN+rVV10 single point with electric field gradients, 2 runs (15 atoms, spin-polarised): 9.5 min (448 k-points) and 17 min (192 k-points) on 16 vCPUs (Intel Xeon).", "r²SCAN+rVV10 single point (15 atoms, 6×6×6 k-mesh, spin-polarised): 5.6 min on 16 vCPUs (AMD EPYC).", "Together these used 9.8 vCPU-hours."]}}